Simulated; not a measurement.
{"formula": "Cu2In2Te3S", "space_group": "C2", "property": "lattice thermal conductivity", "of": {"temperature_K": 300}, "method": {"name": "the phonons' Boltzmann equation with three-phonon, four-phonon and isotope scattering, and wave-like tunnelling between branches, on forces from r²SCAN+rVV10", "program": "The DFT code, phono3py 4.13 and FourPhonon 1.3, with our own scripts for the force constants", "known_error": "In our test of r²SCAN near 300 K on 44 crystals that are bonded in three dimensions, it lay typically 13% above single crystals' measured values and 50% above polycrystals', and one in ten was off by a factor of 2."}, "notes": ["Te and S are ordered here on sites with like surroundings, over which a real sample may mix them at random. The conductivity is the ordered model's. Scattering by disorder is left out, so the disordered alloy's may be several times lower, above all where it mixes unlike masses.", "The conductivity is a mean over directions, for the perfect lattice as it is at 0 K, whether or not that survives to this temperature.", "The force constants were fitted to the forces in 178 randomly displaced supercells, with Born charges found by perturbation theory with r²SCAN.", "The strongest bonds set the cubic forces' share, which says little of a loosely held atom.", "The carriers' medians are weighted by the heat that each mode carries, and that of the free path needn't be the product of the other two. These medians follow whichever modes still carry the heat, so more scattering can raise them.", "Branches are counted from the lowest at each wavevector.", "The phonons' mesh has 1,210 wavevectors, and a listed mode's share of the heat is that of all its equivalent wavevectors together. The modes nearest Γ also stand for the longer waves that the mesh misses, so their shares, and those of the lowest frequencies, depend on the mesh. The four-phonon rates are sampled at random, so the lifetime and share of a mode that is scattered mostly that way can be far off.", "Tunnelling between branches is in the conductivity, and is left out of the shares of the heat and of the medians.", "The grains' walls are taken to scatter every phonon. The values by axis within one grain have the bulk crystal's tunnelling.", "An element's sites are numbered in the order in which the structure lists them.", "Wavevectors q are in the reciprocal axes of the conventional cell.", "The values leave out spin–orbit coupling.", "The remaining notes are on the crystal's structure and ground state.", "r²SCAN+rVV10 puts Cu's and Ag's filled d levels too high, so such a compound's gap is typically 0.6 to 1.1 eV too narrow, and can close.", "With spin–orbit coupling a gap in r²SCAN+rVV10 is usually too narrow, so it needn't be nearer the real one than the gap without."], "values": {"conductivity_W_per_m_K": 5.6, "conductivity_by_axis_W_per_m_K": {"a": 5.8, "b": 5.4, "c": 5.7}, "isotopically_pure_conductivity_W_per_m_K": 5.7, "conductivity_in_100_nm_grains_W_per_m_K": 2.8, "conductivity_by_axis_within_one_100_nm_grain_W_per_m_K": {"a": 2.8, "b": 2.8, "c": 2.8}, "frequency_below_which_heat_is_carried_in_100_nm_grains_cm-1": {"50%": 41, "90%": 81}, "percent_of_heat_by_the_lowest_three_branches_in_100_nm_grains": 64, "lattice_thermal_diffusivity_mm2_per_s": 3.9, "isochoric_heat_capacity_MJ_per_m3_K": 1.45, "heat_carriers": {"median_free_path_nm": 120, "median_speed_km_per_s": 1.9, "median_lifetime_ps": 51, "percent_of_heat_capacity_that_carries_half_the_heat": 0.73}, "frequency_below_which_heat_is_carried_cm-1": {"50%": 30, "90%": 64}, "percent_of_heat_by_frequency_cm-1": {"0 to 10": 2, "10 to 20": 26, "20 to 30": 21, "30 to 40": 19, "40 to 50": 14, "50 to 60": 6, "60 to 70": 5, "70 to 80": 2, "80 to 90": 2, "over 90": 3}, "percent_of_heat_by_branch": {"1": 31, "2": 26, "3": 24, "4": 2, "5": 3, "6": 3, "7 to 24": 11}, "modes_that_carry_the_most_heat": [{"branch": 3, "at": "q = (1/5, 1/11, 0)", "equivalent_wavevectors": 4, "frequency_cm-1": 29, "speed_km_per_s": 3.7, "lifetime_ps": 97, "percent_of_heat": 2.4}, {"branch": 3, "at": "q = (0, 1/11, 0)", "equivalent_wavevectors": 2, "frequency_cm-1": 18, "speed_km_per_s": 3.5, "lifetime_ps": 180, "percent_of_heat": 2.3}, {"branch": 3, "at": "q = (1/5, 0, 0)", "equivalent_wavevectors": 2, "frequency_cm-1": 20, "speed_km_per_s": 3.5, "lifetime_ps": 160, "percent_of_heat": 2.1}, {"branch": 3, "at": "q = (0, 0, 1/11)", "equivalent_wavevectors": 2, "frequency_cm-1": 22, "speed_km_per_s": 3.8, "lifetime_ps": 130, "percent_of_heat": 2.0}, {"branch": 3, "at": "q = (1/5, 0, −1/11)", "equivalent_wavevectors": 2, "frequency_cm-1": 23, "speed_km_per_s": 3.8, "lifetime_ps": 120, "percent_of_heat": 1.9}, {"branch": 3, "at": "q = (0, 1/11, 1/11)", "equivalent_wavevectors": 4, "frequency_cm-1": 30, "speed_km_per_s": 3.9, "lifetime_ps": 67, "percent_of_heat": 1.8}, {"branch": 1, "at": "q = (1/5, 0, −1/11)", "equivalent_wavevectors": 2, "frequency_cm-1": 10, "speed_km_per_s": 2.0, "lifetime_ps": 400, "percent_of_heat": 1.8}, {"branch": 1, "at": "q = (0, 0, 1/11)", "equivalent_wavevectors": 2, "frequency_cm-1": 10, "speed_km_per_s": 2.2, "lifetime_ps": 330, "percent_of_heat": 1.7}], "heat_capacity_weighted_anharmonic_linewidth_percent_of_frequency": 1.7, "cubic_forces_at_classical_thermal_displacements_percent_of_harmonic": 23, "four_phonon_percent_of_heat_carrying_phonons_scattering": 15, "tunnelling_percent_of_conductivity": 1}, "structure": {"cell": {"a": 13.473, "b": 6.014, "c": 6.04, "beta": 116.6}, "sites": [["Cu", "4c", 0.1131, 0, 0.8351], ["In", "4c", 0.1203, 0.4564, 0.3844], ["Te", "2a", 0, 0.759, 0], ["Te", "4c", 0.2492, 0.7257, 0.7884], ["S", "2b", 0, 0.2036, 0.5]], "relaxed_in": "r²SCAN+rVV10", "starting_structure": "a calculated one from the Open Quantum Materials Database"}, "ground_state": {"method": "r²SCAN+rVV10", "program": "dft", "energy_above_hull_meV_per_atom": 20, "magnetic_order": "none"}, "notes_on_the_results": {"notes": ["The conductivity would be 20% higher without four-phonon scattering, and 1% lower in the relaxation-time approximation.", "Our own correction for the longest sound waves, which phono3py's mesh samples poorly, gives 13% of the conductivity.", "By the fitted force constants, the lowest optical mode at Γ is 53 cm⁻¹, with 40% of its kinetic energy on Te (20% on Te1 and 20% on Te2), 37% on In and 20% on Cu; and the lowest mode of the waves that double the cell, at q = (1/2, 1/2, 1/2), is 36 cm⁻¹, with 51% of its kinetic energy on Te (42% on Te2) and 38% on In. Under 40 cm⁻¹ the fit can be off by tens of cm⁻¹, and can hide a weak instability.", "A separate calculation of its harmonic spectrum, by frozen waves, found no imaginary mode at its own wavevectors."]}, "run_times": {"this_property": ["Drawing of randomly displaced supercells: 2 s on 4 vCPUs (AMD EPYC).", "r²SCAN+rVV10 single point, 182 runs: from 13 s (32 atoms, 16 k-points) to 74 s (40 atoms, 60 k-points) on 16 vCPUs, summing to 87 min.", "r²SCAN DFPT permittivity and Born charges with their ground state (8 atoms, 200 k-points, further k-points of its own for the field's response): 7 s on one H100 GPU.", "phono3py and FourPhonon, phonon Boltzmann transport with three-phonon scattering and randomly sampled four-phonon processes, after a fit of force constants to given forces (8 atoms, 1,210 three-phonon q-points): 5.4 min on 16 vCPUs (AMD EPYC).", "Together these used 25 vCPU-hours and 7 s of an H100."]}}